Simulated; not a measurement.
{"series": "AlN with 8 X on cation sites and 8 Hf on cation sites, in a cell of 48 formula units, as a film at -2% strain", "what_changes": "the element X", "about": "These values are gathered from the members' own records, and the series may have further members that aren't given here. A pair of members is compared in the methods that have both. The methods disagree on it if two put it in opposite orders, each by more than any stated margin, and it's otherwise too close to tell if one is within that margin. Signs are counted likewise. A percentage is null where the mean size is within the margin. Agreement between methods doesn't show that they're right.", "quantities": [{"quantity": "the wurtzite phase's gap, in eV", "methods_and_checks": ["DFT, from structures that the learned potential PET-MAD proposed. Each semilocal functional has its own relaxations, and any other method is a single point on those of r²SCAN+rVV10. A film is a bulk cell, strained from its own composition's stress-free wurtzite phase. The gap counts a defect's level. The nearest checks against measurements follow. The HSE06 gap, against AlScN, AlBN, AlYN and ZnMgO films: 12% off on 13 values (mark 10%); the changes are 39% off; 7 of 8 go the right way. This missed our marks."], "members": [{"member": "Mg", "r²SCAN+rVV10": 2.62, "r²SCAN": 2.64, "PBEsol": 2.2, "LDA": 2.19, "HSE06": 3.37}, {"member": "Ca", "r²SCAN+rVV10": 2.18, "r²SCAN": 2.2, "PBEsol": 1.81, "LDA": 1.77, "HSE06": 2.95}, {"member": "Zn", "r²SCAN+rVV10": 2.22, "r²SCAN": 2.25, "PBEsol": 1.85, "LDA": 1.82, "HSE06": 3.01}], "agreement": {"margin": 0.03, "all methods": {"on_each_member's_sign": {"agree": 3, "disagree": 0}, "on_each_pair's_order": {"agree": 3, "disagree": 0}}, "r²SCAN against r²SCAN+rVV10": {"on_each_member's_sign": {"agree": 3, "disagree": 0}, "on_each_pair's_order": {"agree": 3, "disagree": 0}, "mean_difference": 0.0233, "mean_absolute_difference_as_percent_of_the_mean_size": 1.0, "mean_absolute_difference_in_changes_between_members_as_percent_of_their_mean_size": 2.3}, "PBEsol against r²SCAN+rVV10": {"on_each_member's_sign": {"agree": 3, "disagree": 0}, "on_each_pair's_order": {"agree": 3, "disagree": 0}, "mean_difference": -0.387, "mean_absolute_difference_as_percent_of_the_mean_size": 16.5, "mean_absolute_difference_in_changes_between_members_as_percent_of_their_mean_size": 11.4}, "LDA against r²SCAN+rVV10": {"on_each_member's_sign": {"agree": 3, "disagree": 0}, "on_each_pair's_order": {"agree": 3, "disagree": 0}, "mean_difference": -0.413, "mean_absolute_difference_as_percent_of_the_mean_size": 17.7, "mean_absolute_difference_in_changes_between_members_as_percent_of_their_mean_size": 6.8}, "HSE06 against r²SCAN+rVV10": {"on_each_member's_sign": {"agree": 3, "disagree": 0}, "on_each_pair's_order": {"agree": 3, "disagree": 0}, "mean_difference": 0.77, "mean_absolute_difference_as_percent_of_the_mean_size": 32.9, "mean_absolute_difference_in_changes_between_members_as_percent_of_their_mean_size": 9.1}}}, {"quantity": "the barrier to uniform reversal by the layered hexagonal structure, in meV per formula unit", "methods_and_checks": ["DFT, from structures that the learned potential PET-MAD proposed. Each semilocal functional has its own relaxations, and any other method is a single point on those of r²SCAN+rVV10. A film is a bulk cell, strained from its own composition's stress-free wurtzite phase. A barrier is its top over the starting state, so it leaves out the larger climb from any lower structure on the way. Barriers have no measured values. The nearest checks against measurements follow, for r²SCAN+rVV10. The steepest slope of a uniform reversal's energy against its polarisation, in stress-free cells, against alloy films' coercive fields: 4.0 times as large on 9 values (mark 50%). This missed our marks. In clamped AlScN it's 6 times. Films switch by nuclei and moving walls. That slope's relative changes, against those of coercive fields: the changes are 39% off; 12 of 14 go the right way. This met our marks."], "members": [{"member": "Mg", "r²SCAN+rVV10": 401.1, "r²SCAN": 406.9, "PBEsol": 366.1, "LDA": 370.3, "HSE06": 401.1}, {"member": "Ca", "r²SCAN+rVV10": 447.6, "r²SCAN": 449.5, "PBEsol": 395.7, "LDA": 398.3, "HSE06": 448.0}, {"member": "Zn", "r²SCAN+rVV10": 455.4, "r²SCAN": 456.2, "PBEsol": 420.7, "LDA": 432.9, "HSE06": 457.9}], "agreement": {"margin": 2.0, "all methods": {"on_each_member's_sign": {"agree": 3, "disagree": 0}, "on_each_pair's_order": {"agree": 3, "disagree": 0}}, "r²SCAN against r²SCAN+rVV10": {"on_each_member's_sign": {"agree": 3, "disagree": 0}, "on_each_pair's_order": {"agree": 3, "disagree": 0}, "mean_difference": 2.83, "mean_absolute_difference_as_percent_of_the_mean_size": 0.7, "mean_absolute_difference_in_changes_between_members_as_percent_of_their_mean_size": 9.2}, "PBEsol against r²SCAN+rVV10": {"on_each_member's_sign": {"agree": 3, "disagree": 0}, "on_each_pair's_order": {"agree": 3, "disagree": 0}, "mean_difference": -40.5, "mean_absolute_difference_as_percent_of_the_mean_size": 9.3, "mean_absolute_difference_in_changes_between_members_as_percent_of_their_mean_size": 31.7}, "LDA against r²SCAN+rVV10": {"on_each_member's_sign": {"agree": 3, "disagree": 0}, "on_each_pair's_order": {"agree": 3, "disagree": 0}, "mean_difference": -34.2, "mean_absolute_difference_as_percent_of_the_mean_size": 7.9, "mean_absolute_difference_in_changes_between_members_as_percent_of_their_mean_size": 49.4}, "HSE06 against r²SCAN+rVV10": {"on_each_member's_sign": {"agree": 3, "disagree": 0}, "on_each_pair's_order": {"agree": 3, "disagree": 0}, "mean_difference": 0.967, "mean_absolute_difference_as_percent_of_the_mean_size": 0.2, "mean_absolute_difference_in_changes_between_members_as_percent_of_their_mean_size": 4.6}}}, {"quantity": "the barrier on the lowest free path found, in meV per formula unit", "methods_and_checks": ["DFT, from structures that the learned potential PET-MAD proposed. Each semilocal functional has its own relaxations, and any other method is a single point on those of r²SCAN+rVV10. A film is a bulk cell, strained from its own composition's stress-free wurtzite phase. A barrier is its top over the starting state, so it leaves out the larger climb from any lower structure on the way. On a free path the rows of atoms needn't reverse in step, so its barrier depends on the cell's size. The main method is r²SCAN+rVV10. The other methods have only the saddle that is highest in the main one. Barriers have no measured values. The nearest checks against measurements follow, for r²SCAN+rVV10. The steepest slope of a uniform reversal's energy against its polarisation, in stress-free cells, against alloy films' coercive fields: 4.0 times as large on 9 values (mark 50%). This missed our marks. In clamped AlScN it's 6 times. Films switch by nuclei and moving walls. That slope's relative changes, against those of coercive fields: the changes are 39% off; 12 of 14 go the right way. This met our marks."], "members": [{"member": "Mg", "r²SCAN+rVV10": 69.3, "r²SCAN": 65.1, "PBEsol": 67.0, "LDA": 70.8, "HSE06": 64.5}, {"member": "Ca", "r²SCAN+rVV10": 38.9, "r²SCAN": 36.9, "PBEsol": 38.2, "LDA": 40.2, "HSE06": 34.8}, {"member": "Zn", "r²SCAN+rVV10": 73.2, "r²SCAN": 69.6, "PBEsol": 71.2, "LDA": 74.5, "HSE06": 68.2}], "agreement": {"margin": 2.0, "all methods": {"on_each_member's_sign": {"agree": 3, "disagree": 0}, "on_each_pair's_order": {"agree": 3, "disagree": 0}}, "r²SCAN against r²SCAN+rVV10": {"on_each_member's_sign": {"agree": 3, "disagree": 0}, "on_each_pair's_order": {"agree": 3, "disagree": 0}, "mean_difference": -3.27, "mean_absolute_difference_as_percent_of_the_mean_size": 5.4, "mean_absolute_difference_in_changes_between_members_as_percent_of_their_mean_size": 6.4}, "PBEsol against r²SCAN+rVV10": {"on_each_member's_sign": {"agree": 3, "disagree": 0}, "on_each_pair's_order": {"agree": 3, "disagree": 0}, "mean_difference": -1.67, "mean_absolute_difference_as_percent_of_the_mean_size": 2.8, "mean_absolute_difference_in_changes_between_members_as_percent_of_their_mean_size": 4.7}, "LDA against r²SCAN+rVV10": {"on_each_member's_sign": {"agree": 3, "disagree": 0}, "on_each_pair's_order": {"agree": 3, "disagree": 0}, "mean_difference": 1.37, "mean_absolute_difference_as_percent_of_the_mean_size": 2.3, "mean_absolute_difference_in_changes_between_members_as_percent_of_their_mean_size": 0.6}, "HSE06 against r²SCAN+rVV10": {"on_each_member's_sign": {"agree": 3, "disagree": 0}, "on_each_pair's_order": {"agree": 3, "disagree": 0}, "mean_difference": -4.63, "mean_absolute_difference_as_percent_of_the_mean_size": 7.7, "mean_absolute_difference_in_changes_between_members_as_percent_of_their_mean_size": 2.6}}}, {"quantity": "the polarisation that reverses by the layered hexagonal structure, in μC/cm²", "methods_and_checks": ["DFT, from structures that the learned potential PET-MAD proposed. Each semilocal functional has its own relaxations, and any other method is a single point on those of r²SCAN+rVV10. A film is a bulk cell, strained from its own composition's stress-free wurtzite phase. The nearest checks against measurements follow, for r²SCAN+rVV10. The polarisation, against the remanent one of AlScN, AlBN, AlYN, AlGdN, GaScN and ZnMgO films: 7% off on 15 values (mark 10%); the changes are 37% off; 6 of 6 go the right way. This met our marks."], "members": [{"member": "Mg", "r²SCAN+rVV10": 128.4, "r²SCAN": 128.3, "PBEsol": 127.6, "LDA": 129.3}, {"member": "Ca", "r²SCAN+rVV10": 123.7, "r²SCAN": 123.4, "PBEsol": 123.0, "LDA": 124.7}, {"member": "Zn", "r²SCAN+rVV10": 131.8, "r²SCAN": 131.5, "PBEsol": 131.3, "LDA": 133.3}], "agreement": {"margin": 0.3, "all methods": {"on_each_member's_sign": {"agree": 3, "disagree": 0}, "on_each_pair's_order": {"agree": 3, "disagree": 0}}, "r²SCAN against r²SCAN+rVV10": {"on_each_member's_sign": {"agree": 3, "disagree": 0}, "on_each_pair's_order": {"agree": 3, "disagree": 0}, "mean_difference": -0.233, "mean_absolute_difference_as_percent_of_the_mean_size": 0.2, "mean_absolute_difference_in_changes_between_members_as_percent_of_their_mean_size": 2.5}, "PBEsol against r²SCAN+rVV10": {"on_each_member's_sign": {"agree": 3, "disagree": 0}, "on_each_pair's_order": {"agree": 3, "disagree": 0}, "mean_difference": -0.667, "mean_absolute_difference_as_percent_of_the_mean_size": 0.5, "mean_absolute_difference_in_changes_between_members_as_percent_of_their_mean_size": 3.7}, "LDA against r²SCAN+rVV10": {"on_each_member's_sign": {"agree": 3, "disagree": 0}, "on_each_pair's_order": {"agree": 3, "disagree": 0}, "mean_difference": 1.13, "mean_absolute_difference_as_percent_of_the_mean_size": 0.9, "mean_absolute_difference_in_changes_between_members_as_percent_of_their_mean_size": 7.4}}}]}